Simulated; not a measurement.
{"formula": "HgGe2S2", "space_group": "R-3m", "property": "relaxed structure and formation energy", "method": {"name": "r²SCAN+rVV10", "program": "our DFT code", "known_error": "On layered crystals in our tests, it missed measured formation enthalpies by 0.08 eV per atom and volumes by 1.9% on average. Its competing phases and elements may have used any of our builds. Put on one zero, their energies agreed within 0.13 meV per atom in nine of ten, but about one magnetic run in fifty ended in another state."}, "notes": ["A learned potential took the relaxation's first steps, and DFT finished it. No distortion of lower symmetry was looked for, except any that an order of spins or orbitals brings, so the crystal may be unstable against one.", "The values with spin–orbit coupling rest on a further run, with no atom moved. All the others leave it out. In our tests on six compounds, our DFT code and VASP differed by 0.01 eV per atom on average in the coupling's effect on the formation energy.", "The hull is built from a list of measured and predicted phases of these elements, in the same method. Most of those were relaxed by a learned potential and then loosely by DFT, which in a few left the potential's cell as it was.", "Our list of phases has no other structure of this formula, so none was compared."], "caution": "Some of these results are doubtful; see the notes after them.", "values": {"formation_energy_eV_per_atom": -0.182, "energy_above_hull_meV_per_atom": 58, "cohesive_energy_eV_per_atom": 3.19, "band_gap_eV": 0.29, "gap_is_direct": false, "least_direct_gap_eV": 0.76, "density_g_per_cm3": 5.88, "volume_Å3_per_atom": 23.17, "magnetic_order": "none", "formation_energy_with_spin_orbit_eV_per_atom": -0.166, "band_gap_with_spin_orbit_eV": 0.27, "least_direct_gap_with_spin_orbit_eV": 0.75, "dimensions_of_bonding": 2, "is_polar": false, "nearest_neighbours_Å": {"Ge–S": 2.41, "Hg–Hg": 3.58}, "neighbours": {"Hg": "6 Hg at 3.58 Å", "Ge": "3 S at 2.41 Å and 3 Ge at 2.87 Å", "S": "3 Ge at 2.41 Å"}, "lowest_mixture_of_other_formulas": [{"formula": "GeS2", "space_group": "I-42d", "share_of_atoms": 0.6, "formation_energy_eV_per_atom": -0.399, "structure_is_from": "the Materials Project"}, {"formula": "Ge", "share_of_atoms": 0.2}, {"formula": "Hg", "share_of_atoms": 0.2}], "energy_above_that_mixture_meV_per_atom": 58}, "structure": {"cell": {"a": 3.584, "c": 31.254}, "sites": [["Hg", "3a", 0, 0, 0], ["Ge", "6c", 0, 0, 0.1985], ["S", "6c", 0, 0, 0.4283]], "relaxed_in": "r²SCAN+rVV10", "before_relaxation": {"source": "a calculated one from the Alexandria database", "space_group": "R-3m", "cell": {"a": 3.639, "c": 34.139}, "sites": [["Hg", "3a", 0, 0, 0], ["Ge", "6c", 0, 0, 0.1971], ["S", "6c", 0, 0, 0.4329]]}}, "notes_on_the_results": {"notes": ["With a gap as narrow as this crystal's, r²SCAN+rVV10 can put the wrong valley lowest, as it does in Ge.", "Through its 3 S, Ge shares corners with 6 Ge (Ge–S–Ge 96°). That count leaves out Hg.", "The strongest bonds, judged by their lengths, form layers and single Hg atoms, and the shortest contact between those is Ge–Ge at 2.87 Å. That joins two of one kind of part, and not parts of different kinds.", "The formation energy is relative to solid Hg, diamond Ge and orthorhombic S₈.", "No moments survive from a start with parallel spins.", "The band gap is indirect, from a point near k = (0.05, 0.04, 1.48) to the zone-boundary point k = (0, 0.5, 1). The least direct gap lies at the zone-boundary point k = (0, 0, 1.5). Here k is in the reciprocal axes of the conventional cell.", "In r²SCAN+rVV10, a gap as narrow as this crystal's is often half the real one, or less."]}, "run_times": {"relaxation_and_ground_state": ["The learned potential PET-MAD, first guess at the structure, which DFT may not use (5 atoms): 10 s on 4 vCPUs (AMD EPYC).", "Our DFT code, r²SCAN+rVV10 single point, 3 runs (5 atoms): from 8 s (98 k-points) to 12 s (512 k-points) on 4 vCPUs (Intel Xeon), summing to 29 s.", "Our DFT code, r²SCAN+rVV10 relaxation, 2 runs (5 atoms, 169 k-points): 7 s (2 steps) and 15 s (7 steps) on 4 vCPUs (Intel Xeon).", "Our DFT code, r²SCAN+rVV10 relaxation (5 atoms, 432 k-points, 5 steps): 8 s on 16 vCPUs (Intel Xeon).", "Our DFT code, r²SCAN+rVV10 single point with band energies, 3 runs (5 atoms, 196 k-points): from 8 s (bands at 29 k-points) to 11 s (bands at 112 k-points) on 4 vCPUs (Intel Xeon), summing to 28 s.", "Our DFT code, r²SCAN+rVV10+SOC single point with band energies (5 atoms, 98 k-points, bands at 10 k-points): 12 s on 4 vCPUs (Intel Xeon).", "Together these used 8.9 vCPU-minutes."]}}